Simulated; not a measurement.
{"formula": "CaAcSnN3", "space_group": "Pmmn", "property": "electric field gradients and quadrupole couplings", "method": {"name": "r²SCAN", "program": "dft", "known_error": "In our tests on 74 crystals, 83 quadrupole couplings of various elements lay typically 10% from the measured ones, and within 25% four times in five, though small ones can be far off."}, "notes": ["The gradients are for atoms at rest. Vzz is the tensor's principal value of largest size. A coupling is the size of eQVzz/h, for the isotope's tabulated quadrupole moment Q (Stone, IAEA, INDC(NDS)-0833, 2021). A site's number counts its element's sites in the structure's order.", "Spin–orbit coupling is left out, which can move the gradients at and beside Sn. In our tests it moved some heavy elements' by next to nothing, and Bi's in Bi₂Se₃ by over half.", "We haven't compared a gradient at Ac with measurement, so the known error doesn't cover it."], "caution": "Some of these results are doubtful; see the notes after them.", "structure": {"origin_choice": 2, "cell": {"a": 3.532, "b": 6.181, "c": 9.127}, "sites": [["Ca", "2a", 0.25, 0.25, 0.0347], ["Ac", "2b", 0.25, 0.75, 0.3117], ["Sn", "2b", 0.25, 0.75, 0.6822], ["N", "2a", 0.25, 0.25, 0.451], ["N", "4e", 0.25, 0.0033, 0.8281]], "relaxed_in": "r²SCAN", "starting_structure": "a calculated one from the Alexandria database"}, "values": {"sites": {"Ca": {"Vzz_1e21_V_per_m2": 2.8, "asymmetry": 0.74, "isotope": "43Ca", "quadrupole_coupling_size_MHz": 2.77, "highest_NQR_line_MHz": 0.558}, "Ac": {"Vzz_1e21_V_per_m2": -18.8, "asymmetry": 0.19}, "Sn": {"Vzz_1e21_V_per_m2": -6.16, "asymmetry": 0.99}, "N1": {"Vzz_1e21_V_per_m2": 4.93, "asymmetry": 0.74, "Vzz_axis": "along a", "isotope": "14N", "quadrupole_coupling_size_MHz": 2.44, "highest_NQR_line_MHz": 2.28}, "N2": {"Vzz_1e21_V_per_m2": 4.74, "asymmetry": 0.12, "Vzz_axis": "towards a neighbouring Sn", "isotope": "14N", "quadrupole_coupling_size_MHz": 2.34, "highest_NQR_line_MHz": 1.83}}}, "ground_state": {"method": "r²SCAN", "program": "dft", "energy_above_hull_meV_per_atom": 20, "magnetic_order": "none"}, "notes_on_the_results": {"notes": ["By Löwdin's projections, N1's p orbital along the axis of Vzz holds 1.25 electrons, and the two across it 1.47 each on average; N2's p orbital along the axis of Vzz holds 1.29 electrons, and the two across it 1.48 each on average. These counts move charge from anions to cations, so they compare only between sites with like neighbours, and to about 0.03 electron. In our tests such counts followed large changes of a gradient, but not always those of about 10%.", "Where the asymmetry is near 1, Vzz's sign and axis say little.", "The remaining notes are on the crystal's structure and ground state.", "The crystal's relaxation began in space group P2_1/m with 12 atoms in the primitive cell, and ended within 0.03 Å of the higher symmetry of space group Pmmn.", "At its size, the gap in r²SCAN is typically 20 to 40% too narrow, by our tests, and can be under half the real one."]}, "run_times": {"this_property": ["r²SCAN single point with electric field gradients (12 atoms, 192 k-points): 34 s on 4 vCPUs (Intel Xeon).", "r²SCAN single point (12 atoms, 192 k-points): 40 s on 4 vCPUs (Intel Xeon).", "Together these used 4.9 vCPU-minutes."]}}